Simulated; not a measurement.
{"formula": "Cs2Rb3AtO6", "space_group": "C2/m", "property": "electric field gradients and quadrupole couplings", "method": {"name": "r²SCAN", "program": "dft", "known_error": "In our tests on 74 crystals, 83 quadrupole couplings of various elements lay typically 10% from the measured ones, and within 25% four times in five, though small ones can be far off."}, "notes": ["The gradients are for atoms at rest. Vzz is the tensor's principal value of largest size. A coupling is the size of eQVzz/h, for the isotope's tabulated quadrupole moment Q (Stone, IAEA, INDC(NDS)-0833, 2021). A site's number counts its element's sites in the structure's order.", "Spin–orbit coupling is left out, which can move the gradients at and beside At. In our tests it moved some heavy elements' by next to nothing, and Bi's in Bi₂Se₃ by over half.", "We haven't compared a gradient at At with measurement, so the known error doesn't cover it.", "The remaining notes are on the crystal's structure and ground state.", "Nearly all the compounds of At from which the hull is built are copies of like elements' compounds, so a missing competing phase is likelier than usual.", "Spin–orbit coupling, left out unless a result names it, is strong in At. In our r²SCAN tests it raised four astatides' formation energies by 0.2 eV per At atom, lowered KAtF₄'s by as much, and narrowed the astatides' gaps by up to 0.9 eV.", "The gap in r²SCAN is typically 20 to 30% too narrow, by our tests."], "structure": {"cell": {"a": 6.894, "b": 11.811, "c": 6.851, "beta": 112.02}, "sites": [["Cs", "4g", 0, 0.3232, 0], ["Rb", "2a", 0, 0, 0], ["Rb", "4h", 0, 0.1653, 0.5], ["At", "2d", 0, 0.5, 0.5], ["O", "4i", 0.3289, 0, 0.6841], ["O", "8j", 0.1886, 0.3789, 0.6853]], "relaxed_in": "r²SCAN", "starting_structure": "a guess, made by putting other elements into another crystal's structure, with its cell estimated from like compounds, by learned potentials and a fit to DFT's volumes"}, "values": {"sites": {"Cs": {"Vzz_1e21_V_per_m2": -15.6, "asymmetry": 0.72, "isotope": "133Cs", "quadrupole_coupling_size_MHz": 1.29, "highest_NQR_line_MHz": 0.261}, "Rb1": {"Vzz_1e21_V_per_m2": -18.9, "asymmetry": 0.43, "Vzz_axis": "at 31° to its shortest bond (to O)", "isotope": "87Rb", "quadrupole_coupling_size_MHz": 60.9, "highest_NQR_line_MHz": 31.4}, "Rb2": {"Vzz_1e21_V_per_m2": 11.4, "asymmetry": 0.0, "Vzz_axis": "at 67° to its shortest bond (to O)", "isotope": "87Rb", "quadrupole_coupling_size_MHz": 36.9, "highest_NQR_line_MHz": 18.5}, "At": {"Vzz_1e21_V_per_m2": -0.64, "asymmetry": 0.03}, "O1": {"Vzz_1e21_V_per_m2": 15.5, "asymmetry": 0.01, "isotope": "17O", "quadrupole_coupling_size_MHz": 9.57, "highest_NQR_line_MHz": 2.87}, "O2": {"Vzz_1e21_V_per_m2": 15.4, "asymmetry": 0.01, "isotope": "17O", "quadrupole_coupling_size_MHz": 9.54, "highest_NQR_line_MHz": 2.86}}}, "ground_state": {"method": "r²SCAN", "program": "dft", "energy_above_hull_meV_per_atom": 0, "magnetic_order": "none"}, "run_times": {"this_property": ["r²SCAN single point with electric field gradients (12 atoms, 160 k-points): 35 s on 4 vCPUs (Intel Xeon)."]}}